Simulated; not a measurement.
{"formula": "Ho2Zn17", "space_group": "R-3m", "property": "optical response and colour of a metal", "method": {"name": "r²SCAN", "program": "our DFT code", "known_error": "In our tests on 21 metals, its reflectance near 633 nm missed the measured one by 4 percentage points in the median, but by 19 to 28 in copper, TiN and AuAl₂, and in an earlier test by 38 in VN."}, "notes": ["The spectrum is that of independent particles, without local fields or spin–orbit coupling. The free electrons' damping isn't calculated, but taken as 0.1 eV. The transitions between bands are smeared by 0.1 eV, and their lifetimes, which would smooth peaks and dips, are left out.", "A reflectance is a flat surface's at normal incidence, and the colour is that of its mirror reflection in daylight. They and ε are means over polarisations. The film is free-standing and has that mean ε, and the sunlight is AM1.5G. The sphere is far smaller than the wavelength, and a value for a range is a mean over photon energy. The dip is the lowest clear local minimum from 390 to 750 nm, and its place is only rough.", "The 4f electrons of Ho are held in the core, so every transition from or to them is missing.", "The lowest plasmon is taken as the first energy at which ε₁ rises through zero with an ε₂ under 2, or under 5 if that zero is sharp. The strongest peak of energy loss can lie far higher. Over 8 eV ε₁ often grazes zero, so the plasmon can be many eV wide, and another zero could have counted. Its energy hasn't been tested against measurement.", "The remaining notes are on the crystal's structure and ground state.", "Ho is calculated as trivalent, with its 4f electrons held in the core, so their moment and levels are left out. Its PAW file is pslibrary's, regenerated with an added f projector that was set by agreement with VASP."], "values": {"unscreened_plasma_energy_of_free_electrons_eV": 4.48, "least_unscreened_plasma_energy_over_polarisations_eV": 4.4, "polarisation_of_plasmon_and_onset": "none, as they are those of the mean ε", "lowest_plasmon_eV": 12.69, "interband_onset_eV": null, "reflectance_percent": {"450 nm": 66, "550 nm": 58, "633 nm": 59, "650 nm": 60}, "permittivity_at_633_nm": {"ε1": -0.58, "ε2": 28}, "dip_in_reflectance": {"wavelength_nm": 600, "reflectance_percent": 58}, "interband_ε2": {"0.5 eV": 93, "0.75 eV": 67, "1 eV": 43, "1.25 eV": 30, "1.5 eV": 28, "2 eV": 27, "3 eV": 23, "5 eV": 5.4}, "plasmonic_quality_−ε1/ε2_at_633_nm": 0.02, "colour_CIELAB": {"L*": 82, "a*": 2, "b*": -6, "C*": 6}, "sunlight_absorbed_by_an_opaque_piece_percent": 35, "daylight_through_a_10_nm_film_percent": 14, "width_of_hyperbolic_range_eV": 0.0, "absorption_of_a_small_sphere_in_water_um2_per_um3": {"400 to 700 nm": 8.8, "700 to 1350 nm": 4.3}, "mean_interband_ε2_from_800_to_2500_nm": 49}, "structure": {"cell": {"a": 8.827, "c": 12.944}, "sites": [["Ho", "6c", 0, 0, 0.335], ["Zn", "6c", 0, 0, 0.0994], ["Zn", "9d", 0.5, 0, 0.5], ["Zn", "18f", 0.2967, 0, 0], ["Zn", "18h", 0.1622, 0.8378, 0.4862]], "relaxed_in": "r²SCAN", "starting_structure": "a measured one from the Crystallography Open Database"}, "ground_state": {"method": "r²SCAN", "program": "our DFT code", "energy_above_hull_meV_per_atom": 0, "magnetic_order_without_4f_moments": "none"}, "notes_on_the_results": {"notes": ["The free electrons' plasma energy is 4.48 eV (4.4 across c and 4.6 along c). The mean ε₁ first rises through zero at 1.46 eV, but with an ε₂ of 29 that is too damped to count as a plasmon. The lowest zero that is sharp, or has little loss, is the plasmon at 12.69 eV.", "The mean ε₂ of the transitions between bands is already over 1 at 0.3 eV, the lowest energy that is looked at, so no onset is given. A clear window, in which it stays under 1 just above the plasmon, is looked for only where the plasmon lies under 5 eV.", "At 633 nm, depending on the polarisation, it reflects 60% across c and 57% along c, a contrast of 4 points by the unrounded values.", "The absorption of a small sphere of it in water has no strong, clear peak between 0.5 and 5 eV, but rises to 61 μm² per μm³ by 5 eV. The sphere's plasmon needs ε₁ near −3.5 and a small ε₂.", "From 1.43 eV to 1.89 eV, ε₁ is negative for one polarisation and positive for another, and that is the widest of several such stretches. But to count as hyperbolic it has to be larger in size than ε₂ in both, and no such range is 0.05 eV wide. Within that stretch it comes nearest at 1.75 eV, where ε is 3.2 + 32i across c and −3.0 + 30i along c."]}, "run_times": {"this_property": ["Our DFT code, r²SCAN single point with independent-particle optics (19 atoms, 200 k-points, 98 empty bands, k·p interpolation between the k-points): 30 min on 4 vCPUs (AMD EPYC)."]}}